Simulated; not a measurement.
{"formula": "LiTaO3", "space_group": "R3c", "property": "sound speeds, the Debye temperature, and rough estimates of the thermal conductivity", "method": {"name": "Christoffel's equation for sound, starting from the crystal as relaxed in rev-vdW-DF2", "program": "VASP 6.6.1", "run_in": "rev-vdW-DF2", "by_quantity": ["Debye temperature, longitudinal speed of sound, transverse speed of sound: rev-vdW-DF2, from the elastic constants"], "in_general": "The elastic constants, from strained cells in the ground state's own method, give the speeds and the Debye temperature. Cahill's model gives the conductivity of a glass, and Slack's formula a rough one for the crystal, with no scattering calculated and the anharmonicity guessed from Poisson's ratio. In our test on 51 measured crystals, with r²SCAN's elastic constants, Slack's was typically off by a factor of 2.6, either way. The ground state's own program gives the stresses. Our own scripts fit the elastic constants to them, and apply the published formulas."}, "structure": {"cell": {"a": 5.154, "c": 13.848}, "sites": [["Li", "6a", 0, 0, 0], ["Ta", "6a", 0, 0, 0.2176], ["O", "18b", 0.0458, 0.3436, 0.2872]], "relaxed_in": "rev-vdW-DF2", "starting_structure": "a measured one from the Crystallography Open Database"}, "values": {"longitudinal_sound_speed_of_a_polycrystal_in_km/s": 5.8, "shear_sound_speed_of_a_polycrystal_in_km/s": 3.47, "Debye_mean_of_the_sound_speeds_in_km/s": 3.83, "highest_sound_speed_in_any_direction_in_km/s": 6.06, "lowest_sound_speed_in_any_direction_in_km/s": 3.32, "acoustic_impedance_of_a_polycrystal_in_MRayl": 42.8, "Debye_temperature_from_the_elastic_constants_in_K": 519, "least_lattice_thermal_conductivity_at_300_K_by_Cahill's_model_in_W/(m_K)": 1.24, "lattice_thermal_conductivity_at_300_K_by_Slack's_formula_in_W/(m_K)": 17.9}, "notes_on_the_results": {"notes": ["Sound, from the elastic constants by VASP's rev-vdW-DF2: in a polycrystal 5.80 km/s lengthwise and 3.47 in shear, from a bulk modulus of 130 GPa, a shear modulus of 88.7 GPa and a density of 7.38 g/cm³. Its acoustic impedance is 42.8 MRayl.", "The three waves' speeds in km/s are 5.63, 3.68 and 3.34 along a; 6.04, 3.54 and 3.54 along c. Over all directions they range from 3.32 to 6.06.", "Debye temperature: 519 K, from a mean speed of 3.83 km/s, which is over the single crystal's directions and weights the slowest waves most.", "Cahill's model gives 1.24 W/(m K) at 300 K for the conductivity that its lattice would have as a glass, which is roughly the least that it could have.", "Slack's formula gives 18 W/(m K) at 300 K, for 10 atoms in the primitive cell and a Grüneisen parameter of 1.38, which is only guessed from Poisson's ratio, 0.22. No scattering of phonons was calculated."]}, "run_times": {"this_calculation": ["The learned potential PET-OMat, finite-difference Hessian to precondition DFT's relaxation, 5 runs (10 atoms): 10 to 11 s each on 4 vCPUs (AMD EPYC), summing to 53 s.", "VASP, rev-vdW-DF2 relaxation in a fixed cell for the elastic constants, 5 runs (10 atoms, 6×6×6 k-mesh): from 90 s (2 steps) to 6.2 min (4 steps) on 16 vCPUs, summing to 19 min.", "Together these used 5.2 vCPU-hours."]}}